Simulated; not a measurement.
{"formula": "Y2Cu2O5", "space_group": "Pnma", "property": "pair of antisites", "of": {"defect": "Cu and Y on each other's sites", "ends_as": "another defect, in which an exchanged atom lies far from the site that it was given", "charge": 0}, "method": {"name": "r²SCAN supercell, relaxed in a fixed cell", "program": "dft", "known_error": "It wasn't checked against measurement; in seven tests a larger cell changed it by up to 0.34 eV, and may change it by more where the two atoms aren't neighbours or leave their sites."}, "notes": ["Two nearby atoms of unlike elements, from among Cu and Y, were exchanged in an antiferromagnetic supercell of 144 atoms that repeats every 12.4 Å, and all atoms were relaxed in the fixed cell.", "Only the neutral defect was calculated, though in a crystal with a gap a charged one may cost less.", "An element's sites are numbered in the order in which the structure lists them.", "The remaining notes are on the crystal's structure and ground state.", "A real form can lie above another if it is made at high pressure or temperature. DFT can also misrank two forms, as r²SCAN puts rutile above anatase, and hcp Co above bcc.", "r²SCAN can choose the wrong magnetic order, or give one to a crystal that really has none."], "caution": "The crystal's structure or ground state is in some doubt; see the notes after the results.", "structure": {"cell": {"a": 6.199, "b": 11.181, "c": 7.133}, "sites": [["Y", "8d", 0.2483, 0.0223, 0.1201], ["Cu", "4c", 0.4096, 0.25, 0.881], ["Cu", "4c", 0.4301, 0.25, 0.3521], ["O", "4c", 0.251, 0.25, 0.1174], ["O", "8d", 0.0683, 0.5874, 0.3568], ["O", "8d", 0.0983, 0.588, 0.8882]], "relaxed_in": "r²SCAN", "starting_structure": "a measured one from the Crystallography Open Database"}, "values": {"energy_to_exchange_two_nearby_atoms_eV": 3.0}, "ground_state": {"method": "r²SCAN", "program": "dft", "energy_above_hull_meV_per_atom": 47, "magnetic_order": "antiferromagnetic"}, "notes_on_the_results": {"notes": ["The cheapest pair is Cu1–Y (3.22 Å), whose exchange takes 3.00 eV.", "The exchanged Y ends 0.9 Å from the site that it was given, so the energy is that of what the swap turns into, and not of a plain pair of antisites. The distances that shorten by 0.4 Å or more, to under 3.6 Å, are 1 Cu–Y from 3.62 to 2.87 Å, 1 O–Y from 3.87 to 2.75 Å, 1 O–Y from 3.87 to 3.06 Å, 1 O–Y from 3.99 to 3.40 Å and 1 O–O from 3.67 to 3.14 Å. One Y atom moves by 0.9 Å.", "The exchanged atoms' moments: Cu +0.6 μB, against −0.5 on its own site. Each is counted in a sphere whose size follows the atom's shortest bond, so part of a change can come from that. It has a net moment of 2.00 μB. The crystal's gap in r²SCAN is 0.76 eV, and the swap leaves 1.0 empty states in it, about 0.5 eV above the valence band.", "A learned potential (PET-OMat) gave DFT its first guesses, and found no other low minimum by pushing the atoms around this pair, leaving aside any in which it goes back. Also relaxed: another Cu1–Y (3.22 Å), at the same energy; Cu1–Y (3.70 Å), 0.13 eV higher; another Cu1–Y (3.70 Å), 0.13 eV higher; Cu2–Y (3.24 Å), 0.22 eV higher; another Cu2–Y (3.24 Å), 0.24 eV higher; Cu2–Y (3.23 Å), 0.28 eV higher; another Cu2–Y (3.23 Å), 0.28 eV higher.", "The remaining notes are on the crystal's structure and ground state.", "Another structure of this formula, a measured one (COD 1539599) in space group Pna2_1, lies 16 meV per atom below the crystal.", "Without a U, the gap in r²SCAN of a compound with moments on an open d shell can be several times too narrow."]}, "run_times": {"this_property": ["Choice of a supercell: 2 s on 16 vCPUs (AMD EPYC).", "The learned potential PET-OMat, relaxations of a supercell with an antisite pair (144 atoms, 8 defect positions): 3.1 min on 16 vCPUs (AMD EPYC).", "r²SCAN relaxation in a fixed cell, 14 runs (144 atoms, 6 k-points, spin-polarised): from 3.0 min (5 steps) to 5.4 min (6 steps) on 16 vCPUs (AMD EPYC), summing to 57 min.", "r²SCAN single point, 14 runs (spin-polarised): from 24 s (72 atoms, 12 k-points) to 13 min (144 atoms, 3×3×3 k-mesh) on 16 vCPUs (AMD EPYC), summing to 68 min.", "Together these used 34 vCPU-hours.", "Its runs, timed or not, include those on the perfect crystal."]}}